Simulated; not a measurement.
{"material": "amorphous Si₃N₄ on GaSb", "family": "amorphous insulators on silicon, germanium and other cubic channels", "design": {"channel": "GaSb", "host": "Si", "guest": null, "share": 0.2, "nitrogen": 1}, "what": "one periodic stack of amorphous Si₃N₄ and GaSb(001), with two interfaces", "formula": "Ga48N124Sb40Si87", "method": "A stack is periodic, with two abrupt interfaces on GaSb(001), and has no native oxide, interlayer, hydrogen or fixed charge. Both of the channel's faces end in Ga. The insulator has just enough extra anions to take the electrons of the faces' cut bonds. The insulator was melted and quenched between the faces by the learned potential PET-MAD, with every mass set to 25 u, under restraints that keep the channel whole, its back bonds free of anions, the anions apart and the film unpolarised. Then r²SCAN relaxed it for up to about eight steps at one k-point, with the channel's inner planes held, and lined up the two sides by the potentials at their atoms. The insulator's edges are medians over 4 cells of the glass alone, which PET-MAD quenched and r²SCAN relaxed. They are from PBE0 with 1/ε∞ of exact exchange, in one snapshot of PET-MAD's zero-point and 300 K vibrations. The channel's edges are HSE06's at r²SCAN's lattice, with the valence edge raised as spin–orbit coupling raises r²SCAN's. The code is our DFT code, but for the channel's lattice and spin–orbit shift and the glass's ε∞, which are VASP's.", "check_against_measurements": {"summary": "This method failed its check, against internal photoemission from one group on 12 channels and photoemission from seven groups on silicon. Between channels, a change in the insulator's conduction edge over the channel's valence edge was 0.68 eV off (root mean square), where 0.5 was allowed and predicting no change gives 0.70. A change of insulator was 0.69 eV off for electrons, against 0.64, and 0.87 for holes, against 0.92. Without silica, both were about twice as far off as predicting no change. Against internal photoemission, the conduction edges of insulators other than silica lay 0.5 eV too low on silicon, on average, and 0.5 eV too high on germanium. Barriers for holes were 0.7 eV too high on average, and Al₂O₃'s and HfO₂'s on silicon 0.9 to 2.3 eV too high. Nine of the alloy channels weren't compared, SiGe among them. The channel's gap, which the barrier for electrons subtracts, is unchecked, as are the density, the permittivity and the bonds.", "properties": {}}, "caveats": ["The potential feels no long-range field, and it sets where the ions near the interface end up, and so the interface's dipole. Melting eight pairs again in r²SCAN moved their mean barriers by up to 0.7 eV, and the standard errors leave that out.", "A stack has a gap if r²SCAN gives it over 0.3 eV at its one k-point. The others are averaged in, and the mean is unsound if they are the majority.", "By our own rule, a cell is partly crystallised if its cations' strongest Bragg peak is over half a perfect crystal's. Glassy ones have 0.15 to 0.4 of it, and some lie between.", "The hybrid's gaps of these glasses can miss those of real films by about 2 eV either way. Silica's is 9.9 eV against a measured 8.9 (Afanas'ev and Stesmans, 2000)."], "this_stack": {"electron_barrier_ev": null, "hole_barrier_ev": null, "r2scan_gap_at_one_k_point_ev": 0.065}, "mean_of_all_stacks": {"electron_barrier_ev": null, "hole_barrier_ev": null, "percent_with_a_gap": 40.0}, "partly_crystallised": false, "strongest_bragg_peak_of_the_cations": 0.154, "mean_atom_of_the_channel_faces": {"bonds_to_insulator_anions": 1.688, "bonds_to_insulator_cations": 0.125, "bonds_along_the_face": 0.125, "share_with_under_four_bonds": 0.188}, "largest_force_left_ev_angstrom": 0.113, "quench_ps": 13.8, "structure_from_learned_potential": {"lattice_angstrom": [[12.272, 0.0, 0.0], [0.0, 12.272, 0.0], [0.0, 0.0, 34.038]], "sites_fractional": [["Ga", 0.947, 0.9374, 0.4652], ["Ga", 0.337, 0.3205, 0.45], ["Ga", 0.0324, 0.5255, 0.4471], ["Ga", 0.1898, 0.724, 0.4597], ["Ga", 0.5722, 0.0446, 0.4469], ["Ga", 0.6788, 0.2204, 0.4446], ["Ga", 0.5346, 0.5462, 0.4393], ["Ga", 0.7295, 0.7667, 0.4468], ["Sb", 0.1428, 0.3727, 0.4101], ["Sb", 0.3886, 0.1326, 0.4093], ["Sb", 0.1074, 0.8773, 0.4135], ["Sb", 0.3617, 0.6424, 0.407], ["Sb", 0.6304, 0.3878, 0.3986], ["Sb", 0.874, 0.1252, 0.4142], ["Sb", 0.6218, 0.8846, 0.3974], ["Sb", 0.874, 0.6313, 0.4087], ["Ga", 0.9983, 0.244, 0.3651], ["Ga", 0.2534, 0.0064, 0.3648], ["Ga", 0.0003, 0.7518, 0.3621], ["Ga", 0.2546, 0.505, 0.3616], ["Ga", 0.5012, 0.2521, 0.3592], ["Ga", 0.7619, 0.0107, 0.3611], ["Ga", 0.4928, 0.7502, 0.3598], ["Ga", 0.7621, 0.5081, 0.3589], ["Sb", 0.125, 0.125, 0.3155], ["Sb", 0.375, 0.375, 0.3155], ["Sb", 0.125, 0.625, 0.3155], ["Sb", 0.375, 0.875, 0.3155], ["Sb", 0.625, 0.125, 0.3155], ["Sb", 0.875, 0.375, 0.3155], ["Sb", 0.625, 0.625, 0.3155], ["Sb", 0.875, 0.875, 0.3155], ["Ga", 0.0, 0.0, 0.2704], ["Ga", 0.25, 0.25, 0.2704], ["Ga", 0.0, 0.5, 0.2704], ["Ga", 0.25, 0.75, 0.2704], ["Ga", 0.5, 0.0, 0.2704], ["Ga", 0.75, 0.25, 0.2704], ["Ga", 0.5, 0.5, 0.2704], ["Ga", 0.75, 0.75, 0.2704], ["Sb", 0.125, 0.375, 0.2253], ["Sb", 0.375, 0.125, 0.2253], ["Sb", 0.125, 0.875, 0.2253], ["Sb", 0.375, 0.625, 0.2253], ["Sb", 0.625, 0.375, 0.2253], ["Sb", 0.875, 0.125, 0.2253], ["Sb", 0.625, 0.875, 0.2253], ["Sb", 0.875, 0.625, 0.2253], ["Ga", 0.0, 0.25, 0.1803], ["Ga", 0.25, 0.0, 0.1803], ["Ga", 0.0, 0.75, 0.1803], ["Ga", 0.25, 0.5, 0.1803], ["Ga", 0.5, 0.25, 0.1803], ["Ga", 0.75, 0.0, 0.1803], ["Ga", 0.5, 0.75, 0.1803], ["Ga", 0.75, 0.5, 0.1803], ["Sb", 0.125, 0.125, 0.1352], ["Sb", 0.375, 0.375, 0.1352], ["Sb", 0.125, 0.625, 0.1352], ["Sb", 0.375, 0.875, 0.1352], ["Sb", 0.625, 0.125, 0.1352], ["Sb", 0.875, 0.375, 0.1352], ["Sb", 0.625, 0.625, 0.1352], ["Sb", 0.875, 0.875, 0.1352], ["Ga", 0.0092, 0.9913, 0.087], ["Ga", 0.2582, 0.2408, 0.0912], ["Ga", 0.9929, 0.5074, 0.0924], ["Ga", 0.2542, 0.7502, 0.0881], ["Ga", 0.4991, 0.0013, 0.0898], ["Ga", 0.757, 0.2469, 0.0911], ["Ga", 0.4946, 0.5027, 0.0897], ["Ga", 0.7562, 0.7461, 0.0899], ["Sb", 0.134, 0.3859, 0.0545], ["Sb", 0.3798, 0.1238, 0.0417], ["Sb", 0.1489, 0.8742, 0.0369], ["Sb", 0.3817, 0.6298, 0.0394], ["Sb", 0.6383, 0.3872, 0.0497], ["Sb", 0.8745, 0.1193, 0.0435], ["Sb", 0.629, 0.8735, 0.0491], ["Sb", 0.8853, 0.6296, 0.0424], ["Ga", 0.023, 0.249, 0.015], ["Ga", 0.3194, 0.9677, 0.9873], ["Ga", 0.0446, 0.7158, 0.9963], ["Ga", 0.2127, 0.5305, 0.0054], ["Ga", 0.5475, 0.2317, 0.0105], ["Ga", 0.7249, 0.0057, 0.9996], ["Ga", 0.5248, 0.7567, 0.9954], ["Ga", 0.7204, 0.5418, 0.0019], ["N", 0.8989, 0.6369, 0.8295], ["Si", 0.2644, 0.4639, 0.8873], ["Si", 0.1115, 0.446, 0.7001], ["Si", 0.682, 0.9256, 0.824], ["Si", 0.7769, 0.7962, 0.8728], ["Si", 0.8258, 0.4096, 0.9198], ["Si", 0.0142, 0.7388, 0.9034], ["Si", 0.4589, 0.7991, 0.838], ["Si", 0.6448, 0.6094, 0.6961], ["N", 0.4236, 0.8648, 0.9672], ["N", 0.695, 0.909, 0.8801], ["N", 0.2282, 0.3204, 0.8048], ["N", 0.736, 0.2176, 0.6359], ["N", 0.9682, 0.2473, 0.6198], ["Si", 0.4941, 0.3619, 0.799], ["N", 0.0548, 0.2486, 0.7602], ["N", 0.8, 0.8908, 0.4735], ["N", 0.6151, 0.9622, 0.739], ["N", 0.2593, 0.5733, 0.8506], ["N", 0.2785, 0.1859, 0.7463], ["N", 0.3906, 0.2473, 0.4971], ["N", 0.3808, 0.5991, 0.7727], ["N", 0.3247, 0.7315, 0.9012], ["Si", 0.3711, 0.8431, 0.7015], ["N", 0.7547, 0.6729, 0.8958], ["Si", 0.4828, 0.1117, 0.5858], ["Si", 0.6851, 0.78, 0.6607], ["N", 0.7854, 0.929, 0.5544], ["Si", 0.5221, 0.9308, 0.534], ["N", 0.8099, 0.9416, 0.9534], ["N", 0.1986, 0.0991, 0.504], ["Si", 0.9236, 0.8754, 0.5561], ["Si", 0.185, 0.2312, 0.6638], ["N", 0.4217, 0.3783, 0.7563], ["N", 0.283, 0.7341, 0.7164], ["N", 0.1007, 0.6057, 0.4842], ["Si", 0.0042, 0.7669, 0.6343], ["N", 0.6389, 0.3811, 0.7995], ["Si", 0.697, 0.2975, 0.7631], ["Si", 0.0682, 0.315, 0.9267], ["Si", 0.7259, 0.4605, 0.6234], ["N", 0.7598, 0.2885, 0.9247], ["Si", 0.3612, 0.7532, 0.5326], ["Si", 0.549, 0.7122, 0.5056], ["Si", 0.1041, 0.919, 0.6119], ["N", 0.4795, 0.1424, 0.7114], ["Si", 0.7477, 0.9775, 0.5086], ["Si", 0.022, 0.8756, 0.8466], ["Si", 0.8407, 0.2788, 0.6079], ["N", 0.4444, 0.2382, 0.8188], ["N", 0.8997, 0.6749, 0.7591], ["Si", 0.3866, 0.5755, 0.8223], ["Si", 0.4044, 0.5042, 0.5141], ["Si", 0.3266, 0.0983, 0.9026], ["N", 0.1943, 0.5973, 0.5757], ["Si", 0.4937, 0.4569, 0.5915], ["Si", 0.6566, 0.6427, 0.9332], ["N", 0.5897, 0.3794, 0.8835], ["N", 0.6322, 0.7371, 0.5461], ["Si", 0.4474, 0.2259, 0.6728], ["N", 0.8953, 0.2517, 0.6969], ["N", 0.7379, 0.2351, 0.8461], ["Si", 0.9009, 0.966, 0.7708], ["N", 0.2735, 0.123, 0.8568], ["Si", 0.0464, 0.5185, 0.9329], ["Si", 0.5155, 0.9117, 0.7671], ["N", 0.807, 0.263, 0.5589], ["N", 0.7919, 0.1134, 0.5111], ["N", 0.631, 0.2769, 0.4965], ["N", 0.5416, 0.2806, 0.954], ["N", 0.1716, 0.039, 0.7839], ["Si", 0.1197, 0.1198, 0.9421], ["N", 0.5012, 0.1761, 0.6299], ["Si", 0.0787, 0.2543, 0.5897], ["N", 0.3945, 0.5046, 0.9085], ["N", 0.423, 0.8324, 0.6532], ["Si", 0.2511, 0.0853, 0.596], ["N", 0.3223, 0.6512, 0.6408], ["N", 0.313, 0.0092, 0.631], ["N", 0.9718, 0.6044, 0.9033], ["Si", 0.7643, 0.2175, 0.6858], ["N", 0.0219, 0.1617, 0.549], ["Si", 0.7434, 0.8026, 0.5651], ["N", 0.9593, 0.6334, 0.6219], ["N", 0.1896, 0.4125, 0.7407], ["Si", 0.431, 0.5098, 0.7373], ["N", 0.0095, 0.7917, 0.9501], ["Si", 0.1292, 0.1284, 0.7486], ["Si", 0.4534, 0.4074, 0.8781], ["Si", 0.7314, 0.9543, 0.7082], ["N", 0.6812, 0.5016, 0.6677], ["N", 0.0637, 0.0083, 0.8562], ["N", 0.5996, 0.1736, 0.5678], ["N", 0.6818, 0.3132, 0.7144], ["Si", 0.5046, 0.3324, 0.5047], ["N", 0.2403, 0.7316, 0.5116], ["N", 0.44, 0.6367, 0.5202], ["N", 0.6592, 0.0935, 0.9105], ["Si", 0.2432, 0.7022, 0.6038], ["Si", 0.5617, 0.1438, 0.9434], ["N", 0.0698, 0.1982, 0.8983], ["N", 0.9992, 0.9479, 0.5201], ["N", 0.7266, 0.0992, 0.7072], ["N", 0.2492, 0.0653, 0.9407], ["N", 0.6077, 0.9955, 0.5043], ["N", 0.9689, 0.4735, 0.6927], ["N", 0.352, 0.5126, 0.6953], ["Si", 0.4301, 0.6342, 0.8959], ["N", 0.4883, 0.4242, 0.5427], ["Si", 0.9927, 0.085, 0.8906], ["Si", 0.9297, 0.2039, 0.7441], ["N", 0.4592, 0.8324, 0.5101], ["N", 0.8546, 0.0865, 0.8894], ["N", 0.6236, 0.1716, 0.7759], ["Si", 0.8725, 0.7531, 0.8007], ["N", 0.0205, 0.022, 0.9364], ["N", 0.6037, 0.0973, 0.9875], ["N", 0.97, 0.8807, 0.6036], ["Si", 0.8545, 0.5841, 0.8728], ["N", 0.5672, 0.6995, 0.6703], ["N", 0.1397, 0.7818, 0.6196], ["N", 0.4763, 0.6597, 0.8488], ["N", 0.8199, 0.2386, 0.7744], ["N", 0.4464, 0.4538, 0.8308], ["N", 0.3172, 0.972, 0.71], ["N", 0.3541, 0.1336, 0.5654], ["N", 0.1051, 0.5852, 0.9719], ["Si", 0.7509, 0.1478, 0.8043], ["N", 0.4614, 0.0928, 0.9102], ["Si", 0.8691, 0.7521, 0.7168], ["Si", 0.2442, 0.7185, 0.8581], ["N", 0.6566, 0.6705, 0.9819], ["N", 0.8682, 0.7395, 0.5549], ["N", 0.5595, 0.8537, 0.8092], ["N", 0.9192, 0.8422, 0.8855], ["Si", 0.0993, 0.0454, 0.533], ["Si", 0.3072, 0.1609, 0.5198], ["Si", 0.9418, 0.908, 0.941], ["N", 0.1459, 0.4318, 0.9123], ["N", 0.159, 0.1204, 0.6947], ["Si", 0.6047, 0.4157, 0.6953], ["Si", 0.2668, 0.6235, 0.6855], ["Si", 0.369, 0.0831, 0.7373], ["N", 0.7605, 0.8009, 0.8233], ["Si", 0.3691, 0.4089, 0.6601], ["Si", 0.1707, 0.0604, 0.8297], ["N", 0.786, 0.0133, 0.8025], ["N", 0.1112, 0.9445, 0.6607], ["Si", 0.9473, 0.5702, 0.7883], ["N", 0.6153, 0.6668, 0.4659], ["N", 0.4875, 0.9672, 0.5803], ["N", 0.9571, 0.4044, 0.9369], ["N", 0.5894, 0.0482, 0.837], ["N", 0.8057, 0.4517, 0.8705], ["Si", 0.852, 0.6465, 0.5925], ["Si", 0.3446, 0.7324, 0.7642], ["N", 0.9742, 0.7351, 0.6836], ["N", 0.1388, 0.3665, 0.5747], ["Si", 0.2377, 0.456, 0.5755], ["N", 0.7468, 0.554, 0.5855], ["Si", 0.9559, 0.3465, 0.6634], ["N", 0.1751, 0.182, 0.6167], ["N", 0.6131, 0.3841, 0.6055], ["N", 0.2724, 0.4846, 0.5244], ["N", 0.5253, 0.698, 0.9245], ["N", 0.1014, 0.2367, 0.9686], ["N", 0.1003, 0.3369, 0.6702], ["Si", 0.1068, 0.3665, 0.7793], ["Si", 0.1899, 0.6031, 0.5239], ["Si", 0.5127, 0.1224, 0.8052], ["N", 0.0161, 0.4613, 0.7923], ["Si", 0.8918, 0.1705, 0.5387], ["N", 0.97, 0.0701, 0.75], ["Si", 0.2242, 0.0067, 0.6749], ["N", 0.7506, 0.7007, 0.6976], ["Si", 0.311, 0.2565, 0.8376], ["Si", 0.6151, 0.2447, 0.6127], ["N", 0.71, 0.4841, 0.9441], ["N", 0.7226, 0.7426, 0.6116], ["Si", 0.762, 0.9963, 0.9113], ["N", 0.4393, 0.0319, 0.7774], ["N", 0.4636, 0.8895, 0.88], ["Si", 0.7575, 0.1859, 0.8911], ["N", 0.4963, 0.3581, 0.6735], ["N", 0.3292, 0.3337, 0.8794], ["Si", 0.4273, 0.8147, 0.9213], ["N", 0.5185, 0.5987, 0.6027], ["Si", 0.6348, 0.3595, 0.9314], ["Si", 0.0003, 0.5957, 0.6712], ["N", 0.8374, 0.8839, 0.735], ["Si", 0.3881, 0.9004, 0.612], ["N", 0.7097, 0.9089, 0.6637], ["N", 0.5685, 0.5238, 0.7269], ["Si", 0.4569, 0.6911, 0.64], ["N", 0.1111, 0.7737, 0.8666], ["N", 0.1601, 0.9948, 0.5748], ["N", 0.8479, 0.402, 0.6301], ["N", 0.9652, 0.8629, 0.8015], ["N", 0.3409, 0.792, 0.5811], ["N", 0.4423, 0.8168, 0.7442], ["Si", 0.695, 0.3708, 0.8474], ["Si", 0.2903, 0.3217, 0.7566], ["N", 0.1396, 0.5729, 0.68], ["N", 0.4511, 0.4349, 0.471], ["Si", 0.5484, 0.0062, 0.8817], ["Si", 0.6032, 0.0988, 0.7302], ["Si", 0.6388, 0.6464, 0.5861], ["Si", 0.6931, 0.2067, 0.533], ["N", 0.3212, 0.777, 0.8163], ["N", 0.3159, 0.2792, 0.6706], ["N", 0.3605, 0.4349, 0.6093]]}, "structure_after_r2scan": {"lattice_angstrom": [[12.272, 0.0, 0.0], [0.0, 12.272, 0.0], [0.0, 0.0, 34.038]], "sites_fractional": [["Ga", 0.9341, 0.9334, 0.4644], ["Ga", 0.3253, 0.312, 0.4492], ["Ga", 0.024, 0.5185, 0.4461], ["Ga", 0.1733, 0.7192, 0.4603], ["Ga", 0.5625, 0.0367, 0.4454], ["Ga", 0.6687, 0.2108, 0.4446], ["Ga", 0.5243, 0.5389, 0.4395], ["Ga", 0.7204, 0.7574, 0.4468], ["Sb", 0.1381, 0.3687, 0.41], ["Sb", 0.3829, 0.1288, 0.4086], ["Sb", 0.0987, 0.8736, 0.4138], ["Sb", 0.3555, 0.6404, 0.4072], ["Sb", 0.6264, 0.3839, 0.3997], ["Sb", 0.8699, 0.1241, 0.4152], ["Sb", 0.619, 0.8794, 0.3966], ["Sb", 0.8681, 0.6271, 0.4085], ["Ga", 0.9948, 0.2401, 0.3648], ["Ga", 0.2492, 0.0033, 0.3647], ["Ga", 0.996, 0.748, 0.3618], ["Ga", 0.2515, 0.5021, 0.3615], ["Ga", 0.4985, 0.2497, 0.3591], ["Ga", 0.7595, 0.0084, 0.3612], ["Ga", 0.4887, 0.7469, 0.3598], ["Ga", 0.7572, 0.5038, 0.3588], ["Sb", 0.125, 0.125, 0.3155], ["Sb", 0.375, 0.375, 0.3155], ["Sb", 0.125, 0.625, 0.3155], ["Sb", 0.375, 0.875, 0.3155], ["Sb", 0.625, 0.125, 0.3155], ["Sb", 0.875, 0.375, 0.3155], ["Sb", 0.625, 0.625, 0.3155], ["Sb", 0.875, 0.875, 0.3155], ["Ga", 0.0, 0.0, 0.2704], ["Ga", 0.25, 0.25, 0.2704], ["Ga", 0.0, 0.5, 0.2704], ["Ga", 0.25, 0.75, 0.2704], ["Ga", 0.5, 0.0, 0.2704], ["Ga", 0.75, 0.25, 0.2704], ["Ga", 0.5, 0.5, 0.2704], ["Ga", 0.75, 0.75, 0.2704], ["Sb", 0.125, 0.375, 0.2253], ["Sb", 0.375, 0.125, 0.2253], ["Sb", 0.125, 0.875, 0.2253], ["Sb", 0.375, 0.625, 0.2253], ["Sb", 0.625, 0.375, 0.2253], ["Sb", 0.875, 0.125, 0.2253], ["Sb", 0.625, 0.875, 0.2253], ["Sb", 0.875, 0.625, 0.2253], ["Ga", 0.0, 0.25, 0.1803], ["Ga", 0.25, 0.0, 0.1803], ["Ga", 0.0, 0.75, 0.1803], ["Ga", 0.25, 0.5, 0.1803], ["Ga", 0.5, 0.25, 0.1803], ["Ga", 0.75, 0.0, 0.1803], ["Ga", 0.5, 0.75, 0.1803], ["Ga", 0.75, 0.5, 0.1803], ["Sb", 0.125, 0.125, 0.1352], ["Sb", 0.375, 0.375, 0.1352], ["Sb", 0.125, 0.625, 0.1352], ["Sb", 0.375, 0.875, 0.1352], ["Sb", 0.625, 0.125, 0.1352], ["Sb", 0.875, 0.375, 0.1352], ["Sb", 0.625, 0.625, 0.1352], ["Sb", 0.875, 0.875, 0.1352], ["Ga", 0.0085, 0.9913, 0.0869], ["Ga", 0.2572, 0.2405, 0.0907], ["Ga", 0.9926, 0.5072, 0.0921], ["Ga", 0.2543, 0.7492, 0.0883], ["Ga", 0.4982, 0.0009, 0.09], ["Ga", 0.7573, 0.2463, 0.0914], ["Ga", 0.4943, 0.5013, 0.0898], ["Ga", 0.7557, 0.7457, 0.0899], ["Sb", 0.1313, 0.3839, 0.0532], ["Sb", 0.3744, 0.1178, 0.0409], ["Sb", 0.1451, 0.8683, 0.036], ["Sb", 0.3775, 0.626, 0.0394], ["Sb", 0.6337, 0.3811, 0.0491], ["Sb", 0.8699, 0.1151, 0.0428], ["Sb", 0.6252, 0.8702, 0.0489], ["Sb", 0.8793, 0.624, 0.0415], ["Ga", 0.0168, 0.2469, 0.0152], ["Ga", 0.312, 0.96, 0.9869], ["Ga", 0.0377, 0.7089, 0.9963], ["Ga", 0.2093, 0.5272, 0.0034], ["Ga", 0.5404, 0.2259, 0.0105], ["Ga", 0.7196, 0.0018, 0.9993], ["Ga", 0.5183, 0.7519, 0.9966], ["Ga", 0.7124, 0.5351, 0.0018], ["N", 0.8879, 0.6257, 0.8291], ["Si", 0.2534, 0.4534, 0.8872], ["Si", 0.0962, 0.4345, 0.6995], ["Si", 0.6704, 0.9141, 0.824], ["Si", 0.7665, 0.7853, 0.8725], ["Si", 0.8145, 0.3997, 0.9196], ["Si", 0.0038, 0.7296, 0.9036], ["Si", 0.4482, 0.788, 0.8379], ["Si", 0.6293, 0.5976, 0.6956], ["N", 0.4173, 0.8567, 0.9672], ["N", 0.6863, 0.8983, 0.8796], ["N", 0.2135, 0.3066, 0.8042], ["N", 0.7208, 0.2061, 0.6352], ["N", 0.953, 0.2373, 0.6195], ["Si", 0.4798, 0.3501, 0.7981], ["N", 0.039, 0.2355, 0.7604], ["N", 0.7885, 0.8846, 0.4724], ["N", 0.6014, 0.9505, 0.7385], ["N", 0.2479, 0.5634, 0.8508], ["N", 0.2613, 0.172, 0.7451], ["N", 0.3764, 0.2383, 0.4965], ["N", 0.3664, 0.5874, 0.7724], ["N", 0.3152, 0.7214, 0.9013], ["Si", 0.3588, 0.8306, 0.7012], ["N", 0.7447, 0.6624, 0.8956], ["Si", 0.4684, 0.1007, 0.5852], ["Si", 0.6708, 0.7673, 0.6605], ["N", 0.7697, 0.9195, 0.5536], ["Si", 0.5078, 0.9224, 0.5329], ["N", 0.799, 0.9324, 0.953], ["N", 0.183, 0.0916, 0.504], ["Si", 0.9073, 0.8661, 0.5553], ["Si", 0.1704, 0.2197, 0.663], ["N", 0.4056, 0.3663, 0.7559], ["N", 0.2707, 0.7215, 0.7162], ["N", 0.0852, 0.6003, 0.4843], ["Si", 0.9873, 0.7568, 0.6337], ["N", 0.6249, 0.3679, 0.7987], ["Si", 0.6822, 0.2845, 0.7622], ["Si", 0.0577, 0.3059, 0.9268], ["Si", 0.7104, 0.4494, 0.6227], ["N", 0.7484, 0.2789, 0.9243], ["Si", 0.3479, 0.7438, 0.5321], ["Si", 0.5349, 0.7042, 0.5049], ["Si", 0.0884, 0.9096, 0.6109], ["N", 0.4646, 0.1308, 0.7109], ["Si", 0.7334, 0.9685, 0.5076], ["Si", 0.0101, 0.8653, 0.8463], ["Si", 0.8255, 0.268, 0.6074], ["N", 0.4304, 0.2266, 0.818], ["N", 0.8875, 0.6633, 0.7588], ["Si", 0.3745, 0.5643, 0.8219], ["Si", 0.39, 0.495, 0.5131], ["Si", 0.3146, 0.0885, 0.9029], ["N", 0.1787, 0.5879, 0.5755], ["Si", 0.4781, 0.446, 0.5909], ["Si", 0.6469, 0.633, 0.9331], ["N", 0.5778, 0.3683, 0.8828], ["N", 0.6164, 0.7269, 0.546], ["Si", 0.4327, 0.2145, 0.6722], ["N", 0.8798, 0.2401, 0.6966], ["N", 0.7257, 0.2242, 0.8457], ["Si", 0.8871, 0.954, 0.7703], ["N", 0.2618, 0.1111, 0.8567], ["Si", 0.0361, 0.5101, 0.9331], ["Si", 0.5024, 0.9002, 0.7668], ["N", 0.7924, 0.2523, 0.5585], ["N", 0.777, 0.1043, 0.5103], ["N", 0.6168, 0.2682, 0.4961], ["N", 0.5313, 0.272, 0.9539], ["N", 0.1572, 0.026, 0.784], ["Si", 0.1086, 0.1103, 0.9421], ["N", 0.4863, 0.1653, 0.6293], ["Si", 0.0629, 0.2444, 0.5891], ["N", 0.3832, 0.4935, 0.9077], ["N", 0.4089, 0.8211, 0.6528], ["Si", 0.2365, 0.075, 0.5954], ["N", 0.3068, 0.6407, 0.6404], ["N", 0.2991, 0.9988, 0.6305], ["N", 0.9609, 0.5953, 0.9035], ["Si", 0.7495, 0.205, 0.6849], ["N", 0.0074, 0.1524, 0.5489], ["Si", 0.7273, 0.7933, 0.5647], ["N", 0.9434, 0.6231, 0.6213], ["N", 0.1736, 0.4002, 0.7404], ["Si", 0.4155, 0.4974, 0.7366], ["N", 0.9981, 0.7831, 0.9501], ["Si", 0.1105, 0.1133, 0.7485], ["Si", 0.4414, 0.3956, 0.8774], ["Si", 0.7171, 0.9419, 0.7078], ["N", 0.6653, 0.4902, 0.6671], ["N", 0.051, 0.9981, 0.8561], ["N", 0.5848, 0.1631, 0.5672], ["N", 0.6655, 0.2999, 0.7136], ["Si", 0.4904, 0.3234, 0.5042], ["N", 0.226, 0.724, 0.512], ["N", 0.4259, 0.6274, 0.5189], ["N", 0.6468, 0.083, 0.91], ["Si", 0.2287, 0.6924, 0.6034], ["Si", 0.5509, 0.1347, 0.9436], ["N", 0.0582, 0.1891, 0.8982], ["N", 0.984, 0.9396, 0.5198], ["N", 0.712, 0.0866, 0.7064], ["N", 0.2382, 0.0557, 0.9412], ["N", 0.594, 0.9855, 0.5032], ["N", 0.954, 0.4619, 0.6917], ["N", 0.3366, 0.5008, 0.6946], ["Si", 0.4196, 0.6233, 0.8956], ["N", 0.4734, 0.4152, 0.5421], ["Si", 0.9809, 0.0758, 0.8904], ["Si", 0.9146, 0.1922, 0.7434], ["N", 0.445, 0.8232, 0.5093], ["N", 0.8429, 0.0771, 0.889], ["N", 0.6094, 0.1591, 0.7753], ["Si", 0.86, 0.742, 0.8003], ["N", 0.009, 0.0132, 0.9361], ["N", 0.5964, 0.0902, 0.9875], ["N", 0.9551, 0.8704, 0.6029], ["Si", 0.8442, 0.5739, 0.8727], ["N", 0.5519, 0.6879, 0.6699], ["N", 0.1244, 0.7725, 0.6196], ["N", 0.4643, 0.6484, 0.8482], ["N", 0.8049, 0.2256, 0.7736], ["N", 0.4347, 0.4428, 0.8302], ["N", 0.3042, 0.959, 0.7094], ["N", 0.3396, 0.1225, 0.5647], ["N", 0.0978, 0.5791, 0.9708], ["Si", 0.7364, 0.1358, 0.8041], ["N", 0.4496, 0.0842, 0.9105], ["Si", 0.8548, 0.74, 0.7165], ["Si", 0.2335, 0.708, 0.8582], ["N", 0.6474, 0.6631, 0.9816], ["N", 0.8526, 0.7304, 0.5547], ["N", 0.5476, 0.8432, 0.8091], ["N", 0.9086, 0.8313, 0.8852], ["Si", 0.0839, 0.0366, 0.5327], ["Si", 0.2928, 0.1526, 0.5193], ["Si", 0.9306, 0.8989, 0.9405], ["N", 0.1351, 0.4227, 0.9128], ["N", 0.1456, 0.1067, 0.6941], ["Si", 0.5897, 0.4038, 0.6947], ["Si", 0.2519, 0.6117, 0.6849], ["Si", 0.3544, 0.07, 0.7366], ["N", 0.7482, 0.7888, 0.8231], ["Si", 0.3541, 0.3973, 0.6592], ["Si", 0.1584, 0.0489, 0.8296], ["N", 0.7727, 0.0018, 0.802], ["N", 0.098, 0.9343, 0.6599], ["Si", 0.935, 0.5587, 0.7881], ["N", 0.6043, 0.6597, 0.4656], ["N", 0.4734, 0.9567, 0.5797], ["N", 0.9462, 0.3958, 0.9372], ["N", 0.5766, 0.0384, 0.8367], ["N", 0.7949, 0.4416, 0.8702], ["Si", 0.8356, 0.636, 0.5919], ["Si", 0.3315, 0.7207, 0.7637], ["N", 0.9585, 0.7241, 0.683], ["N", 0.1228, 0.3574, 0.5742], ["Si", 0.2227, 0.4459, 0.5749], ["N", 0.7316, 0.5422, 0.5848], ["Si", 0.9406, 0.3341, 0.6627], ["N", 0.1601, 0.1716, 0.6159], ["N", 0.5971, 0.373, 0.605], ["N", 0.2579, 0.4766, 0.5239], ["N", 0.5155, 0.6869, 0.9236], ["N", 0.0922, 0.2277, 0.9684], ["N", 0.0853, 0.3246, 0.6699], ["Si", 0.0919, 0.3535, 0.7788], ["Si", 0.1754, 0.595, 0.5235], ["Si", 0.4988, 0.1107, 0.8046], ["N", 0.0012, 0.4481, 0.7921], ["Si", 0.8772, 0.1604, 0.538], ["N", 0.9569, 0.058, 0.7495], ["Si", 0.213, 0.9945, 0.674], ["N", 0.7352, 0.6885, 0.698], ["Si", 0.2973, 0.2445, 0.8372], ["Si", 0.6001, 0.2338, 0.612], ["N", 0.698, 0.4752, 0.9436], ["N", 0.708, 0.7304, 0.6112], ["Si", 0.7505, 0.9861, 0.9109], ["N", 0.4252, 0.0201, 0.7769], ["N", 0.4532, 0.8799, 0.8802], ["Si", 0.7461, 0.1762, 0.8908], ["N", 0.4811, 0.3467, 0.673], ["N", 0.3163, 0.3231, 0.8786], ["Si", 0.4192, 0.8039, 0.9215], ["N", 0.5033, 0.5879, 0.6025], ["Si", 0.6233, 0.3503, 0.9308], ["Si", 0.9853, 0.5842, 0.6703], ["N", 0.8233, 0.8717, 0.7348], ["Si", 0.3752, 0.89, 0.6115], ["N", 0.6967, 0.8959, 0.6635], ["N", 0.5529, 0.5116, 0.7265], ["Si", 0.4418, 0.6796, 0.6392], ["N", 0.1003, 0.7641, 0.8664], ["N", 0.1457, 0.9844, 0.5742], ["N", 0.8321, 0.3909, 0.6298], ["N", 0.9521, 0.852, 0.8013], ["N", 0.3276, 0.7813, 0.5811], ["N", 0.429, 0.8051, 0.7442], ["Si", 0.6825, 0.3601, 0.8464], ["Si", 0.2747, 0.3085, 0.7556], ["N", 0.1242, 0.5622, 0.6799], ["N", 0.4376, 0.4254, 0.4701], ["Si", 0.5348, 0.9987, 0.8815], ["Si", 0.5886, 0.087, 0.7294], ["Si", 0.6237, 0.6347, 0.5854], ["Si", 0.6783, 0.1972, 0.5325], ["N", 0.31, 0.765, 0.8162], ["N", 0.3011, 0.2676, 0.6703], ["N", 0.3445, 0.4241, 0.6085]]}, "definitions": "The barrier for holes is the channel's valence edge less the insulator's, and that for electrons is the insulator's conduction edge less the channel's. By our own rule, the glass's valence edge passes over one filled level for every 20 anions, which in oxides usually puts it 0.2 to 0.7 eV under the highest, and with nitrogen can put it further. Its conduction edge passes over up to as many empty levels that are spread over fewer than ten atoms.", "notes_on_the_results": {"why_null": "Most of this design's stacks have no gap, so charge can cross their interfaces and pin the line-up. The mean barriers are left null, as are those of each stack with no gap."}, "run_times": ["r²SCAN and HSE06 on the channel's crystal in our DFT code (8 atoms): 64 s on 16 vCPUs (AMD EPYC).", "melt, quench and vibrations of the glass with PET-MAD, 6 runs (133 atoms): 1,193 to 2,616 s each on 4 vCPUs (AMD EPYC, Intel Xeon).", "r²SCAN relaxation of the glass in our DFT code, 4 runs (133 atoms): 79 to 290 s each on 16 vCPUs (AMD EPYC, Intel Xeon).", "levels of the glass in our DFT code, once with HSE06 and twice with dielectric-dependent PBE0, 4 runs (133 atoms): 159 to 554 s each on 16 vCPUs (AMD EPYC).", "r²SCAN relaxation of the glass in our DFT code, with no result, 2 runs: 426 to 489 s each on 16 vCPUs (AMD EPYC, Intel Xeon).", "melt and quench of the insulator on the channel with PET-MAD, 10 runs (299 atoms): 1,429 to 2,260 s each on 16 vCPUs (AMD EPYC).", "r²SCAN relaxation of the stack in our DFT code, 10 runs (299 atoms): 263 to 750 s each on 16 vCPUs (AMD EPYC, Intel Xeon)."]}